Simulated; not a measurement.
{"material": "amorphous Hf₀.₆Nb₀.₄O₁.₆N₀.₄ on GaN", "family": "amorphous insulators on GaN and silicon carbide", "design": {"channel": "GaN", "host": "Hf", "guest": "Nb", "share": 0.4, "nitrogen": 0.2}, "what": "one periodic stack of amorphous Hf₀.₆Nb₀.₄O₁.₆N₀.₄ and GaN(0001), with two interfaces", "formula": "Ga120Hf21Nb14H18N136O62", "method": "Quenched from the melt with the learned potential PET-MAD, and partly relaxed in r²SCAN with the channel's inner planes held. The barriers use this stack's line-up, HSE06 edges for the channel, and dielectric-dependent PBE0 edges for the vibrating glass. The channel is two mirrored halves, whose backs are capped with hydrogen and face each other across a gap.", "check_against_measurements": {"summary": "Barriers for holes were compared with 18 photoemission values from three groups, mostly of simple oxides on GaN. A change of insulator within one group's values was 0.63 eV off, against 1.03 eV for predicting no change, but among the metal oxides alone it was hardly better than predicting no change. Barriers for electrons failed the same check (1.6 eV off, no better than no change), and oxynitrides, the interface's own dipole and the other properties are unchecked.", "properties": {"barrier for holes": {"bar": "missed, with an error in a change of 0.63 eV, where 0.5 was allowed and predicting no change gives 1.03", "least_change_taken_as_resolved": "0.65 eV"}}, "failed": {"barrier for electrons": "an error in a change of 1.63 eV, against a bar of 0.50 and 1.60 for predicting no change"}}, "known_limit": "Against 12 measured cases on GaN and SiC, ten of this method's conduction edges were within about 0.8 eV, as often high as low. MgO's was about 3 eV too low, and that of an oxide of Al and Ti 1.5 eV too high. So a change in the barrier for electrons between insulators was no better than predicting none.", "caveats": ["By our own rule, a cell is partly crystallised if its cations' strongest Bragg peak is over half a perfect crystal's. Glassy ones have 0.15 to 0.4 of it, and some lie between.", "The hybrid's gaps of these glasses can miss those of real films by about 2 eV either way. Silica's is 9.9 eV against a measured 8.9 (Afanas'ev and Stesmans, 2000), and MgO's barriers on GaN are 2.3 eV for holes and 0.1 for electrons, against a measured 1.2 and 2.8 (Supardan and colleagues, 2019)."], "against_photoemission": "This very pair wasn't compared. In the check's HfO₂ on GaN, the barrier for holes is 0.31 eV above the median of 2 series of measurements (whose values span 1.3 eV). Nitrogen moves the valence edge, and this design may miss by another amount.", "quench_ps": 13.8, "partly_crystallised": false, "strongest_bragg_peak_of_the_cations": 0.487, "barriers_ev": {"electrons": 0.767, "holes": -0.034}, "r2scan_gap_at_one_k_point_ev": 1.656, "largest_force_left_ev_angstrom": 0.311, "structure_from_learned_potential": {"lattice_angstrom": [[9.567, 5.524, 0.0], [-9.567, 5.524, 0.0], [0.0, 0.0, 44.532]], "sites_fractional": [["Ga", 0.0025, 0.5068, 0.6306], ["Ga", 0.172, 0.8424, 0.6309], ["Ga", 0.996, 0.0038, 0.6329], ["Ga", 0.1689, 0.3399, 0.6268], ["Ga", 0.3329, 0.67, 0.6278], ["Ga", 0.3326, 0.1714, 0.6296], ["Ga", 0.5007, 0.5056, 0.6301], ["Ga", 0.6669, 0.8365, 0.6302], ["Ga", 0.4999, 0.0079, 0.6284], ["Ga", 0.6745, 0.3427, 0.6303], ["Ga", 0.8336, 0.6726, 0.632], ["Ga", 0.8425, 0.1769, 0.6267], ["N", 0.1672, 0.6734, 0.6158], ["N", 0.3342, 0.0072, 0.6149], ["N", 0.1637, 0.1678, 0.616], ["N", 0.3367, 0.5054, 0.6141], ["N", 0.5012, 0.8402, 0.6161], ["N", 0.5034, 0.3385, 0.6171], ["N", 0.6671, 0.6702, 0.6157], ["N", 0.8314, 0.0034, 0.6155], ["N", 0.6706, 0.1731, 0.6156], ["N", 0.838, 0.5083, 0.6157], ["N", 0.0024, 0.8394, 0.6177], ["N", 0.0059, 0.3447, 0.6137], ["Ga", 0.166, 0.6673, 0.5718], ["Ga", 0.3328, 0.0004, 0.5713], ["Ga", 0.1655, 0.1655, 0.5719], ["Ga", 0.3343, 0.5007, 0.5708], ["Ga", 0.5009, 0.8345, 0.5717], ["Ga", 0.5008, 0.3341, 0.5722], ["Ga", 0.6671, 0.6668, 0.572], ["Ga", 0.8333, 0.9998, 0.5717], ["Ga", 0.6671, 0.1678, 0.5715], ["Ga", 0.8343, 0.5014, 0.572], ["Ga", 0.0001, 0.834, 0.5729], ["Ga", 0.001, 0.3356, 0.5705], ["N", 0.0, 0.5, 0.5574], ["N", 0.1667, 0.8333, 0.5574], ["N", 0.0, 0.0, 0.5574], ["N", 0.1667, 0.3333, 0.5574], ["N", 0.3333, 0.6667, 0.5574], ["N", 0.3333, 0.1667, 0.5574], ["N", 0.5, 0.5, 0.5574], ["N", 0.6667, 0.8333, 0.5574], ["N", 0.5, 0.0, 0.5574], ["N", 0.6667, 0.3333, 0.5574], ["N", 0.8333, 0.6667, 0.5574], ["N", 0.8333, 0.1667, 0.5574], ["Ga", 0.0, 0.5, 0.5134], ["Ga", 0.1667, 0.8333, 0.5134], ["Ga", 0.0, 0.0, 0.5134], ["Ga", 0.1667, 0.3333, 0.5134], ["Ga", 0.3333, 0.6667, 0.5134], ["Ga", 0.3333, 0.1667, 0.5134], ["Ga", 0.5, 0.5, 0.5134], ["Ga", 0.6667, 0.8333, 0.5134], ["Ga", 0.5, 0.0, 0.5134], ["Ga", 0.6667, 0.3333, 0.5134], ["Ga", 0.8333, 0.6667, 0.5134], ["Ga", 0.8333, 0.1667, 0.5134], ["N", 0.1667, 0.6667, 0.499], ["N", 0.3333, 1.0, 0.499], ["N", 0.1667, 0.1667, 0.499], ["N", 0.3333, 0.5, 0.499], ["N", 0.5, 0.8333, 0.499], ["N", 0.5, 0.3333, 0.499], ["N", 0.6667, 0.6667, 0.499], ["N", 0.8333, 1.0, 0.499], ["N", 0.6667, 0.1667, 0.499], ["N", 0.8333, 0.5, 0.499], ["N", 0.0, 0.8333, 0.499], ["N", 1.0, 0.3333, 0.499], ["Ga", 0.1667, 0.6667, 0.4551], ["Ga", 0.3333, 1.0, 0.4551], ["Ga", 0.1667, 0.1667, 0.4551], ["Ga", 0.3333, 0.5, 0.4551], ["Ga", 0.5, 0.8333, 0.4551], ["Ga", 0.5, 0.3333, 0.4551], ["Ga", 0.6667, 0.6667, 0.4551], ["Ga", 0.8333, 1.0, 0.4551], ["Ga", 0.6667, 0.1667, 0.4551], ["Ga", 0.8333, 0.5, 0.4551], ["Ga", 0.0, 0.8333, 0.4551], ["Ga", 1.0, 0.3333, 0.4551], ["N", 0.0, 0.5, 0.4407], ["N", 0.1667, 0.8333, 0.4407], ["N", 0.0, 0.0, 0.4407], ["N", 0.1667, 0.3333, 0.4407], ["N", 0.3333, 0.6667, 0.4407], ["N", 0.3333, 0.1667, 0.4407], ["N", 0.5, 0.5, 0.4407], ["N", 0.6667, 0.8333, 0.4407], ["N", 0.5, 0.0, 0.4407], ["N", 0.6667, 0.3333, 0.4407], ["N", 0.8333, 0.6667, 0.4407], ["N", 0.8333, 0.1667, 0.4407], ["Ga", 0.0, 0.5, 0.3968], ["Ga", 0.1667, 0.8333, 0.3968], ["Ga", 0.0, 0.0, 0.3968], ["Ga", 0.1667, 0.3333, 0.3968], ["Ga", 0.3333, 0.6667, 0.3968], ["Ga", 0.3333, 0.1667, 0.3968], ["Ga", 0.5, 0.5, 0.3968], ["Ga", 0.6667, 0.8333, 0.3968], ["Ga", 0.5, 0.0, 0.3968], ["Ga", 0.6667, 0.3333, 0.3968], ["Ga", 0.8333, 0.6667, 0.3968], ["Ga", 0.8333, 0.1667, 0.3968], ["N", 0.1667, 0.6667, 0.3824], ["N", 0.3333, 1.0, 0.3824], ["N", 0.1667, 0.1667, 0.3824], ["N", 0.3333, 0.5, 0.3824], ["N", 0.5, 0.8333, 0.3824], ["N", 0.5, 0.3333, 0.3824], ["N", 0.6667, 0.6667, 0.3824], ["N", 0.8333, 1.0, 0.3824], ["N", 0.6667, 0.1667, 0.3824], ["N", 0.8333, 0.5, 0.3824], ["N", 0.0, 0.8333, 0.3824], ["N", 1.0, 0.3333, 0.3824], ["H", 0.3333, 1.0, 0.3595], ["H", 0.1667, 0.1667, 0.3595], ["H", 0.3333, 0.5, 0.3595], ["H", 0.5, 0.8333, 0.3595], ["H", 0.6667, 0.6667, 0.3595], ["H", 0.6667, 0.1667, 0.3595], ["H", 0.8333, 0.5, 0.3595], ["H", 0.0, 0.8333, 0.3595], ["H", 1.0, 0.3333, 0.3595], ["Ga", 0.9985, 0.4975, 0.0007], ["Ga", 0.159, 0.8295, 0.9993], ["Ga", 0.9948, 0.9923, 0.9986], ["Ga", 0.166, 0.3326, 0.9983], ["Ga", 0.3309, 0.6635, 0.0011], ["Ga", 0.3302, 0.1636, 0.9987], ["Ga", 0.4976, 0.4965, 0.0019], ["Ga", 0.6633, 0.8323, 0.0007], ["Ga", 0.498, 0.9993, 0.9998], ["Ga", 0.6631, 0.3308, 0.0005], ["Ga", 0.8303, 0.6641, 0.0009], ["Ga", 0.8333, 0.1662, 0.0001], ["N", 0.1651, 0.6653, 0.0144], ["N", 0.3281, 0.9951, 0.0136], ["N", 0.1613, 0.1624, 0.0122], ["N", 0.331, 0.4977, 0.0146], ["N", 0.4965, 0.8318, 0.0143], ["N", 0.495, 0.3291, 0.0153], ["N", 0.6642, 0.6663, 0.0145], ["N", 0.8319, 0.9981, 0.014], ["N", 0.666, 0.1647, 0.0142], ["N", 0.8322, 0.498, 0.0143], ["N", 0.9953, 0.8304, 0.0149], ["N", 0.9999, 0.3319, 0.0143], ["Ga", 0.1666, 0.6668, 0.0583], ["Ga", 0.3326, 0.9994, 0.0578], ["Ga", 0.166, 0.1661, 0.0572], ["Ga", 0.3327, 0.4994, 0.0585], ["Ga", 0.4996, 0.8334, 0.0584], ["Ga", 0.4991, 0.3323, 0.0586], ["Ga", 0.6666, 0.6669, 0.0585], ["Ga", 0.8338, 1.0, 0.0581], ["Ga", 0.6668, 0.1664, 0.0582], ["Ga", 0.8334, 0.4997, 0.0584], ["Ga", 0.9998, 0.8334, 0.0585], ["Ga", 0.0004, 0.3332, 0.0582], ["N", 0.0, 0.5, 0.0727], ["N", 0.1667, 0.8333, 0.0727], ["N", 0.0, 0.0, 0.0727], ["N", 0.1667, 0.3333, 0.0727], ["N", 0.3333, 0.6667, 0.0727], ["N", 0.3333, 0.1667, 0.0727], ["N", 0.5, 0.5, 0.0727], ["N", 0.6667, 0.8333, 0.0727], ["N", 0.5, 0.0, 0.0727], ["N", 0.6667, 0.3333, 0.0727], ["N", 0.8333, 0.6667, 0.0727], ["N", 0.8333, 0.1667, 0.0727], ["Ga", 0.0, 0.5, 0.1166], ["Ga", 0.1667, 0.8333, 0.1166], ["Ga", 0.0, 0.0, 0.1166], ["Ga", 0.1667, 0.3333, 0.1166], ["Ga", 0.3333, 0.6667, 0.1166], ["Ga", 0.3333, 0.1667, 0.1166], ["Ga", 0.5, 0.5, 0.1166], ["Ga", 0.6667, 0.8333, 0.1166], ["Ga", 0.5, 0.0, 0.1166], ["Ga", 0.6667, 0.3333, 0.1166], ["Ga", 0.8333, 0.6667, 0.1166], ["Ga", 0.8333, 0.1667, 0.1166], ["N", 0.1667, 0.6667, 0.131], ["N", 0.3333, 1.0, 0.131], ["N", 0.1667, 0.1667, 0.131], ["N", 0.3333, 0.5, 0.131], ["N", 0.5, 0.8333, 0.131], ["N", 0.5, 0.3333, 0.131], ["N", 0.6667, 0.6667, 0.131], ["N", 0.8333, 1.0, 0.131], ["N", 0.6667, 0.1667, 0.131], ["N", 0.8333, 0.5, 0.131], ["N", 0.0, 0.8333, 0.131], ["N", 1.0, 0.3333, 0.131], ["Ga", 0.1667, 0.6667, 0.175], ["Ga", 0.3333, 1.0, 0.175], ["Ga", 0.1667, 0.1667, 0.175], ["Ga", 0.3333, 0.5, 0.175], ["Ga", 0.5, 0.8333, 0.175], ["Ga", 0.5, 0.3333, 0.175], ["Ga", 0.6667, 0.6667, 0.175], ["Ga", 0.8333, 1.0, 0.175], ["Ga", 0.6667, 0.1667, 0.175], ["Ga", 0.8333, 0.5, 0.175], ["Ga", 0.0, 0.8333, 0.175], ["Ga", 1.0, 0.3333, 0.175], ["N", 0.0, 0.5, 0.1893], ["N", 0.1667, 0.8333, 0.1893], ["N", 0.0, 0.0, 0.1893], ["N", 0.1667, 0.3333, 0.1893], ["N", 0.3333, 0.6667, 0.1893], ["N", 0.3333, 0.1667, 0.1893], ["N", 0.5, 0.5, 0.1893], ["N", 0.6667, 0.8333, 0.1893], ["N", 0.5, 0.0, 0.1893], ["N", 0.6667, 0.3333, 0.1893], ["N", 0.8333, 0.6667, 0.1893], ["N", 0.8333, 0.1667, 0.1893], ["Ga", 0.0, 0.5, 0.2333], ["Ga", 0.1667, 0.8333, 0.2333], ["Ga", 0.0, 0.0, 0.2333], ["Ga", 0.1667, 0.3333, 0.2333], ["Ga", 0.3333, 0.6667, 0.2333], ["Ga", 0.3333, 0.1667, 0.2333], ["Ga", 0.5, 0.5, 0.2333], ["Ga", 0.6667, 0.8333, 0.2333], ["Ga", 0.5, 0.0, 0.2333], ["Ga", 0.6667, 0.3333, 0.2333], ["Ga", 0.8333, 0.6667, 0.2333], ["Ga", 0.8333, 0.1667, 0.2333], ["N", 0.1667, 0.6667, 0.2477], ["N", 0.3333, 1.0, 0.2477], ["N", 0.1667, 0.1667, 0.2477], ["N", 0.3333, 0.5, 0.2477], ["N", 0.5, 0.8333, 0.2477], ["N", 0.5, 0.3333, 0.2477], ["N", 0.6667, 0.6667, 0.2477], ["N", 0.8333, 1.0, 0.2477], ["N", 0.6667, 0.1667, 0.2477], ["N", 0.8333, 0.5, 0.2477], ["N", 0.0, 0.8333, 0.2477], ["N", 1.0, 0.3333, 0.2477], ["H", 0.3333, 1.0, 0.2706], ["H", 0.1667, 0.1667, 0.2706], ["H", 0.3333, 0.5, 0.2706], ["H", 0.5, 0.8333, 0.2706], ["H", 0.6667, 0.6667, 0.2706], ["H", 0.6667, 0.1667, 0.2706], ["H", 0.8333, 0.5, 0.2706], ["H", 0.0, 0.8333, 0.2706], ["H", 1.0, 0.3333, 0.2706], ["N", 0.8121, 0.6465, 0.6739], ["O", 0.1686, 0.8991, 0.8408], ["O", 0.747, 0.7156, 0.782], ["O", 0.8714, 0.3587, 0.9035], ["O", 0.8627, 0.169, 0.9585], ["O", 0.1386, 0.3163, 0.8551], ["Nb", 0.5724, 0.6261, 0.7616], ["O", 0.5976, 0.0911, 0.8413], ["O", 0.5047, 0.4434, 0.7728], ["O", 0.4385, 0.5106, 0.8551], ["O", 0.7985, 0.5894, 0.9046], ["O", 0.6447, 0.3757, 0.8509], ["Hf", 0.4933, 0.8328, 0.9315], ["O", 0.8784, 0.2327, 0.6671], ["O", 0.5054, 0.0562, 0.6695], ["Hf", 0.8344, 0.4664, 0.8741], ["Nb", 0.7444, 0.1237, 0.7534], ["O", 0.1455, 0.5113, 0.7199], ["Hf", 0.0059, 0.3374, 0.929], ["Hf", 0.1581, 0.711, 0.8192], ["O", 0.2201, 0.8633, 0.6719], ["O", 0.175, 0.0367, 0.7784], ["O", 0.6228, 0.8394, 0.8511], ["Nb", 0.6526, 0.4819, 0.9376], ["O", 0.9954, 0.1256, 0.8018], ["Hf", 0.3706, 0.0611, 0.7026], ["O", 0.019, 0.5199, 0.6737], ["Nb", 0.8271, 0.6405, 0.8112], ["Nb", 0.0244, 0.3455, 0.697], ["N", 0.1775, 0.492, 0.9057], ["N", 0.1063, 0.7852, 0.9579], ["O", 0.5353, 0.5097, 0.9055], ["N", 0.7142, 0.0184, 0.7027], ["Hf", 0.0012, 0.2932, 0.822], ["O", 0.1663, 0.3488, 0.6684], ["Hf", 0.3026, 0.0547, 0.8111], ["O", 0.0218, 0.4949, 0.9584], ["O", 0.0133, 0.7436, 0.7893], ["Nb", 0.0732, 0.8238, 0.7488], ["N", 0.3899, 0.5092, 0.7264], ["O", 0.7927, 0.8278, 0.9061], ["N", 0.264, 0.8927, 0.7324], ["Hf", 0.1953, 0.7101, 0.7006], ["O", 0.332, 0.667, 0.6694], ["Hf", 0.3473, 0.4889, 0.9283], ["O", 0.391, 0.7543, 0.7198], ["Nb", 0.1547, 0.672, 0.9365], ["O", 0.6813, 0.4615, 0.7283], ["Nb", 0.6915, 0.0205, 0.8626], ["O", 0.6554, 0.8556, 0.9589], ["Hf", 0.271, 0.5484, 0.8643], ["O", 0.8737, 0.111, 0.852], ["N", 0.3611, 0.217, 0.7292], ["O", 0.642, 0.7948, 0.6715], ["Nb", 0.8234, 0.9188, 0.7048], ["O", 0.6643, 0.9962, 0.9063], ["O", 0.9914, 0.9278, 0.7341], ["Hf", 0.6225, 0.6875, 0.878], ["O", 0.2632, 0.7328, 0.8588], ["O", 0.2931, 0.2982, 0.9023], ["Hf", 0.133, 0.1581, 0.8797], ["O", 0.9893, 0.1553, 0.9091], ["O", 0.5987, 0.9639, 0.769], ["O", 0.1129, 0.2559, 0.7199], ["N", 0.5769, 0.1603, 0.7264], ["O", 0.1817, 0.3592, 0.957], ["Hf", 0.3932, 0.8399, 0.7647], ["Hf", 0.8303, 0.9971, 0.9341], ["O", 0.1637, 0.3516, 0.7773], ["O", 0.7504, 0.4666, 0.7954], ["O", 0.8599, 0.2987, 0.7202], ["O", 0.8058, 0.6472, 0.9589], ["O", 0.3876, 0.0703, 0.8938], ["O", 0.5817, 0.3222, 0.9058], ["O", 0.0572, 0.6955, 0.9027], ["Hf", 0.6854, 0.271, 0.8154], ["O", 0.0867, 0.9539, 0.8967], ["Hf", 0.4779, 0.15, 0.9343], ["O", 0.1472, 0.5162, 0.825], ["Hf", 0.9464, 0.7853, 0.9254], ["N", 0.0024, 0.6728, 0.7223], ["O", 0.301, 0.1849, 0.8482], ["Hf", 0.072, 0.1322, 0.7634], ["N", 0.4985, 0.1979, 0.7897], ["O", 0.5037, 0.0049, 0.9576], ["O", 0.715, 0.3516, 0.6715], ["O", 0.9535, 0.6186, 0.8409], ["Hf", 0.4626, 0.3452, 0.8716], ["Hf", 0.3077, 0.3279, 0.6986], ["O", 0.4582, 0.4978, 0.6717], ["O", 0.3223, 0.1768, 0.6716], ["Nb", 0.6868, 0.1614, 0.6912], ["Nb", 0.8245, 0.5258, 0.6986], ["O", 0.3346, 0.1529, 0.9577], ["O", 0.6465, 0.7348, 0.7242], ["N", 0.8205, 0.2415, 0.786], ["N", 0.4546, 0.6839, 0.9009], ["O", 0.1936, 0.6482, 0.7702], ["O", 0.3327, 0.665, 0.9577], ["N", 0.9389, 0.9882, 0.6737], ["O", 0.5022, 0.5013, 0.9599], ["N", 0.3271, 0.89, 0.8006], ["Nb", 0.4775, 0.666, 0.6958], ["Nb", 0.2574, 0.522, 0.7581], ["O", 0.875, 0.06, 0.7447], ["O", 0.7346, 0.6625, 0.8436], ["O", 0.3176, 0.8272, 0.9168], ["O", 0.8644, 0.3454, 0.8421], ["Nb", 0.529, 0.2955, 0.7525], ["Hf", 0.2268, 0.8876, 0.8825], ["N", 0.643, 0.3318, 0.9588], ["O", 0.9549, 0.9441, 0.9567], ["N", 0.4358, 0.6666, 0.7766]]}, "structure_after_r2scan": {"lattice_angstrom": [[9.567, 5.524, 0.0], [-9.567, 5.524, 0.0], [0.0, 0.0, 44.532]], "sites_fractional": [["Ga", 0.0011, 0.5026, 0.6307], ["Ga", 0.1705, 0.8384, 0.6313], ["Ga", 0.9942, 0.9995, 0.6335], ["Ga", 0.1677, 0.3358, 0.6271], ["Ga", 0.3316, 0.6665, 0.6281], ["Ga", 0.3307, 0.1671, 0.6297], ["Ga", 0.4987, 0.5013, 0.6303], ["Ga", 0.665, 0.8319, 0.6305], ["Ga", 0.4979, 0.0036, 0.6282], ["Ga", 0.673, 0.3387, 0.6308], ["Ga", 0.832, 0.6685, 0.633], ["Ga", 0.8405, 0.1727, 0.6265], ["N", 0.166, 0.6699, 0.6159], ["N", 0.3327, 0.0035, 0.6149], ["N", 0.1621, 0.1641, 0.616], ["N", 0.335, 0.5018, 0.6142], ["N", 0.4999, 0.8365, 0.616], ["N", 0.5021, 0.3348, 0.6171], ["N", 0.666, 0.6661, 0.6159], ["N", 0.8299, 0.9994, 0.6156], ["N", 0.6688, 0.1698, 0.6155], ["N", 0.8365, 0.5046, 0.616], ["N", 0.0006, 0.8355, 0.6179], ["N", 0.0046, 0.341, 0.6138], ["Ga", 0.1658, 0.6671, 0.572], ["Ga", 0.3325, 0.0001, 0.5714], ["Ga", 0.1652, 0.1651, 0.5721], ["Ga", 0.334, 0.5003, 0.5711], ["Ga", 0.5007, 0.8339, 0.5718], ["Ga", 0.5006, 0.3338, 0.5724], ["Ga", 0.6671, 0.6663, 0.5722], ["Ga", 0.8331, 0.9991, 0.5719], ["Ga", 0.6668, 0.1675, 0.5716], ["Ga", 0.8341, 0.5012, 0.5723], ["Ga", 0.9998, 0.8335, 0.5733], ["Ga", 0.0011, 0.3354, 0.5707], ["N", 0.0, 0.5, 0.5574], ["N", 0.1667, 0.8333, 0.5574], ["N", 0.0, 0.0, 0.5574], ["N", 0.1667, 0.3333, 0.5574], ["N", 0.3333, 0.6667, 0.5574], ["N", 0.3333, 0.1667, 0.5574], ["N", 0.5, 0.5, 0.5574], ["N", 0.6667, 0.8333, 0.5574], ["N", 0.5, 0.0, 0.5574], ["N", 0.6667, 0.3333, 0.5574], ["N", 0.8333, 0.6667, 0.5574], ["N", 0.8333, 0.1667, 0.5574], ["Ga", 0.0, 0.5, 0.5134], ["Ga", 0.1667, 0.8333, 0.5134], ["Ga", 0.0, 0.0, 0.5134], ["Ga", 0.1667, 0.3333, 0.5134], ["Ga", 0.3333, 0.6667, 0.5134], ["Ga", 0.3333, 0.1667, 0.5134], ["Ga", 0.5, 0.5, 0.5134], ["Ga", 0.6667, 0.8333, 0.5134], ["Ga", 0.5, 0.0, 0.5134], ["Ga", 0.6667, 0.3333, 0.5134], ["Ga", 0.8333, 0.6667, 0.5134], ["Ga", 0.8333, 0.1667, 0.5134], ["N", 0.1667, 0.6667, 0.499], ["N", 0.3333, 1.0, 0.499], ["N", 0.1667, 0.1667, 0.499], ["N", 0.3333, 0.5, 0.499], ["N", 0.5, 0.8333, 0.499], ["N", 0.5, 0.3333, 0.499], ["N", 0.6667, 0.6667, 0.499], ["N", 0.8333, 1.0, 0.499], ["N", 0.6667, 0.1667, 0.499], ["N", 0.8333, 0.5, 0.499], ["N", 0.0, 0.8333, 0.499], ["N", 1.0, 0.3333, 0.499], ["Ga", 0.1667, 0.6667, 0.4551], ["Ga", 0.3333, 1.0, 0.4551], ["Ga", 0.1667, 0.1667, 0.4551], ["Ga", 0.3333, 0.5, 0.4551], ["Ga", 0.5, 0.8333, 0.4551], ["Ga", 0.5, 0.3333, 0.4551], ["Ga", 0.6667, 0.6667, 0.4551], ["Ga", 0.8333, 1.0, 0.4551], ["Ga", 0.6667, 0.1667, 0.4551], ["Ga", 0.8333, 0.5, 0.4551], ["Ga", 0.0, 0.8333, 0.4551], ["Ga", 1.0, 0.3333, 0.4551], ["N", 0.0, 0.5, 0.4407], ["N", 0.1667, 0.8333, 0.4407], ["N", 0.0, 0.0, 0.4407], ["N", 0.1667, 0.3333, 0.4407], ["N", 0.3333, 0.6667, 0.4407], ["N", 0.3333, 0.1667, 0.4407], ["N", 0.5, 0.5, 0.4407], ["N", 0.6667, 0.8333, 0.4407], ["N", 0.5, 0.0, 0.4407], ["N", 0.6667, 0.3333, 0.4407], ["N", 0.8333, 0.6667, 0.4407], ["N", 0.8333, 0.1667, 0.4407], ["Ga", 0.0, 0.5, 0.3968], ["Ga", 0.1667, 0.8333, 0.3968], ["Ga", 0.0, 0.0, 0.3968], ["Ga", 0.1667, 0.3333, 0.3968], ["Ga", 0.3333, 0.6667, 0.3968], ["Ga", 0.3333, 0.1667, 0.3968], ["Ga", 0.5, 0.5, 0.3968], ["Ga", 0.6667, 0.8333, 0.3968], ["Ga", 0.5, 0.0, 0.3968], ["Ga", 0.6667, 0.3333, 0.3968], ["Ga", 0.8333, 0.6667, 0.3968], ["Ga", 0.8333, 0.1667, 0.3968], ["N", 0.1667, 0.6667, 0.3824], ["N", 0.3333, 1.0, 0.3824], ["N", 0.1667, 0.1667, 0.3824], ["N", 0.3333, 0.5, 0.3824], ["N", 0.5, 0.8333, 0.3824], ["N", 0.5, 0.3333, 0.3824], ["N", 0.6667, 0.6667, 0.3824], ["N", 0.8333, 1.0, 0.3824], ["N", 0.6667, 0.1667, 0.3824], ["N", 0.8333, 0.5, 0.3824], ["N", 0.0, 0.8333, 0.3824], ["N", 1.0, 0.3333, 0.3824], ["H", 0.3333, 1.0, 0.3595], ["H", 0.1667, 0.1667, 0.3595], ["H", 0.3333, 0.5, 0.3595], ["H", 0.5, 0.8333, 0.3595], ["H", 0.6667, 0.6667, 0.3595], ["H", 0.6667, 0.1667, 0.3595], ["H", 0.8333, 0.5, 0.3595], ["H", 0.0, 0.8333, 0.3595], ["H", 1.0, 0.3333, 0.3595], ["Ga", 0.0018, 0.4976, 0.0003], ["Ga", 0.1613, 0.8287, 0.9997], ["Ga", 0.9968, 0.9912, 0.9984], ["Ga", 0.1692, 0.3323, 0.9985], ["Ga", 0.3329, 0.666, 0.0019], ["Ga", 0.3345, 0.1632, 0.9982], ["Ga", 0.4999, 0.4964, 0.0007], ["Ga", 0.6657, 0.8326, 0.0009], ["Ga", 0.5014, 0.9985, 0.0004], ["Ga", 0.6654, 0.3304, 0.0007], ["Ga", 0.8324, 0.6633, 0.0004], ["Ga", 0.8355, 0.1654, 0.0001], ["N", 0.1658, 0.6645, 0.0151], ["N", 0.3312, 0.9951, 0.0137], ["N", 0.1649, 0.1614, 0.012], ["N", 0.3343, 0.499, 0.0143], ["N", 0.4999, 0.8322, 0.0152], ["N", 0.4973, 0.3296, 0.0151], ["N", 0.6663, 0.6654, 0.0142], ["N", 0.8347, 0.9979, 0.0143], ["N", 0.6689, 0.165, 0.0146], ["N", 0.835, 0.4978, 0.0142], ["N", 0.9966, 0.8292, 0.0149], ["N", 0.0028, 0.3318, 0.0142], ["Ga", 0.1663, 0.6667, 0.0585], ["Ga", 0.3329, 0.9994, 0.0577], ["Ga", 0.1665, 0.1658, 0.057], ["Ga", 0.3333, 0.4996, 0.0582], ["Ga", 0.5001, 0.8337, 0.0586], ["Ga", 0.4991, 0.3324, 0.0583], ["Ga", 0.6667, 0.6666, 0.0582], ["Ga", 0.8341, 1.0, 0.058], ["Ga", 0.6672, 0.1665, 0.0583], ["Ga", 0.8338, 0.4998, 0.0582], ["Ga", 0.9996, 0.8331, 0.0583], ["Ga", 0.0007, 0.3333, 0.058], ["N", 0.0, 0.5, 0.0727], ["N", 0.1667, 0.8333, 0.0727], ["N", 0.0, 0.0, 0.0727], ["N", 0.1667, 0.3333, 0.0727], ["N", 0.3333, 0.6667, 0.0727], ["N", 0.3333, 0.1667, 0.0727], ["N", 0.5, 0.5, 0.0727], ["N", 0.6667, 0.8333, 0.0727], ["N", 0.5, 0.0, 0.0727], ["N", 0.6667, 0.3333, 0.0727], ["N", 0.8333, 0.6667, 0.0727], ["N", 0.8333, 0.1667, 0.0727], ["Ga", 0.0, 0.5, 0.1166], ["Ga", 0.1667, 0.8333, 0.1166], ["Ga", 0.0, 0.0, 0.1166], ["Ga", 0.1667, 0.3333, 0.1166], ["Ga", 0.3333, 0.6667, 0.1166], ["Ga", 0.3333, 0.1667, 0.1166], ["Ga", 0.5, 0.5, 0.1166], ["Ga", 0.6667, 0.8333, 0.1166], ["Ga", 0.5, 0.0, 0.1166], ["Ga", 0.6667, 0.3333, 0.1166], ["Ga", 0.8333, 0.6667, 0.1166], ["Ga", 0.8333, 0.1667, 0.1166], ["N", 0.1667, 0.6667, 0.131], ["N", 0.3333, 1.0, 0.131], ["N", 0.1667, 0.1667, 0.131], ["N", 0.3333, 0.5, 0.131], ["N", 0.5, 0.8333, 0.131], ["N", 0.5, 0.3333, 0.131], ["N", 0.6667, 0.6667, 0.131], ["N", 0.8333, 1.0, 0.131], ["N", 0.6667, 0.1667, 0.131], ["N", 0.8333, 0.5, 0.131], ["N", 0.0, 0.8333, 0.131], ["N", 1.0, 0.3333, 0.131], ["Ga", 0.1667, 0.6667, 0.175], ["Ga", 0.3333, 1.0, 0.175], ["Ga", 0.1667, 0.1667, 0.175], ["Ga", 0.3333, 0.5, 0.175], ["Ga", 0.5, 0.8333, 0.175], ["Ga", 0.5, 0.3333, 0.175], ["Ga", 0.6667, 0.6667, 0.175], ["Ga", 0.8333, 1.0, 0.175], ["Ga", 0.6667, 0.1667, 0.175], ["Ga", 0.8333, 0.5, 0.175], ["Ga", 0.0, 0.8333, 0.175], ["Ga", 1.0, 0.3333, 0.175], ["N", 0.0, 0.5, 0.1893], ["N", 0.1667, 0.8333, 0.1893], ["N", 0.0, 0.0, 0.1893], ["N", 0.1667, 0.3333, 0.1893], ["N", 0.3333, 0.6667, 0.1893], ["N", 0.3333, 0.1667, 0.1893], ["N", 0.5, 0.5, 0.1893], ["N", 0.6667, 0.8333, 0.1893], ["N", 0.5, 0.0, 0.1893], ["N", 0.6667, 0.3333, 0.1893], ["N", 0.8333, 0.6667, 0.1893], ["N", 0.8333, 0.1667, 0.1893], ["Ga", 0.0, 0.5, 0.2333], ["Ga", 0.1667, 0.8333, 0.2333], ["Ga", 0.0, 0.0, 0.2333], ["Ga", 0.1667, 0.3333, 0.2333], ["Ga", 0.3333, 0.6667, 0.2333], ["Ga", 0.3333, 0.1667, 0.2333], ["Ga", 0.5, 0.5, 0.2333], ["Ga", 0.6667, 0.8333, 0.2333], ["Ga", 0.5, 0.0, 0.2333], ["Ga", 0.6667, 0.3333, 0.2333], ["Ga", 0.8333, 0.6667, 0.2333], ["Ga", 0.8333, 0.1667, 0.2333], ["N", 0.1667, 0.6667, 0.2477], ["N", 0.3333, 1.0, 0.2477], ["N", 0.1667, 0.1667, 0.2477], ["N", 0.3333, 0.5, 0.2477], ["N", 0.5, 0.8333, 0.2477], ["N", 0.5, 0.3333, 0.2477], ["N", 0.6667, 0.6667, 0.2477], ["N", 0.8333, 1.0, 0.2477], ["N", 0.6667, 0.1667, 0.2477], ["N", 0.8333, 0.5, 0.2477], ["N", 0.0, 0.8333, 0.2477], ["N", 1.0, 0.3333, 0.2477], ["H", 0.3333, 1.0, 0.2706], ["H", 0.1667, 0.1667, 0.2706], ["H", 0.3333, 0.5, 0.2706], ["H", 0.5, 0.8333, 0.2706], ["H", 0.6667, 0.6667, 0.2706], ["H", 0.6667, 0.1667, 0.2706], ["H", 0.8333, 0.5, 0.2706], ["H", 0.0, 0.8333, 0.2706], ["H", 1.0, 0.3333, 0.2706], ["N", 0.8113, 0.6433, 0.6749], ["O", 0.1576, 0.8831, 0.8404], ["O", 0.7357, 0.6914, 0.7827], ["O", 0.8832, 0.3594, 0.9033], ["O", 0.867, 0.1656, 0.9592], ["O", 0.1328, 0.313, 0.8541], ["Nb", 0.5641, 0.6068, 0.7611], ["O", 0.6083, 0.0599, 0.8402], ["O", 0.4938, 0.4233, 0.7734], ["O", 0.4256, 0.5054, 0.8569], ["O", 0.8032, 0.5833, 0.9032], ["O", 0.6189, 0.33, 0.8487], ["Hf", 0.4972, 0.8234, 0.9313], ["O", 0.8725, 0.2224, 0.6668], ["O", 0.5021, 0.0447, 0.6695], ["Hf", 0.8075, 0.4321, 0.8739], ["Nb", 0.7349, 0.1074, 0.7527], ["O", 0.1431, 0.5009, 0.7192], ["Hf", 0.0123, 0.3362, 0.9294], ["Hf", 0.145, 0.6965, 0.8196], ["O", 0.216, 0.8545, 0.672], ["O", 0.1612, 0.0189, 0.7763], ["O", 0.6253, 0.8141, 0.8523], ["Nb", 0.661, 0.4752, 0.9368], ["O", 0.9946, 0.1147, 0.8019], ["Hf", 0.3654, 0.0491, 0.7022], ["O", 0.0157, 0.5095, 0.6735], ["Nb", 0.8129, 0.6097, 0.8105], ["Nb", 0.0208, 0.3367, 0.6966], ["N", 0.185, 0.4847, 0.9064], ["N", 0.1149, 0.787, 0.9584], ["O", 0.5291, 0.4676, 0.9039], ["N", 0.7124, 0.0089, 0.7027], ["Hf", 0.0014, 0.2891, 0.8194], ["O", 0.1633, 0.3359, 0.6686], ["Hf", 0.2872, 0.0382, 0.8092], ["O", 0.031, 0.4985, 0.9585], ["O", 0.9998, 0.7214, 0.7891], ["Nb", 0.0678, 0.8091, 0.7489], ["N", 0.3866, 0.4983, 0.7265], ["O", 0.7971, 0.823, 0.9066], ["N", 0.2591, 0.8797, 0.7319], ["Hf", 0.1915, 0.6991, 0.7006], ["O", 0.3293, 0.6586, 0.6694], ["Hf", 0.3458, 0.4557, 0.9254], ["O", 0.3863, 0.7401, 0.7203], ["Nb", 0.166, 0.6784, 0.937], ["O", 0.6774, 0.457, 0.7291], ["Nb", 0.7057, 0.9965, 0.8624], ["O", 0.6601, 0.8548, 0.9596], ["Hf", 0.2616, 0.5339, 0.8632], ["O", 0.8954, 0.0772, 0.8556], ["N", 0.3592, 0.2045, 0.7292], ["O", 0.6399, 0.7874, 0.6713], ["Nb", 0.8205, 0.9055, 0.7045], ["O", 0.6666, 0.9881, 0.9054], ["O", 0.9774, 0.9032, 0.7335], ["Hf", 0.6103, 0.6535, 0.878], ["O", 0.2568, 0.723, 0.8587], ["O", 0.2768, 0.2736, 0.8999], ["Hf", 0.1065, 0.1393, 0.8755], ["O", 0.9926, 0.1529, 0.9106], ["O", 0.5912, 0.9519, 0.7702], ["O", 0.1114, 0.2478, 0.7205], ["N", 0.5782, 0.1506, 0.7268], ["O", 0.1901, 0.3558, 0.9576], ["Hf", 0.3868, 0.8273, 0.7645], ["Hf", 0.8345, 0.9927, 0.9342], ["O", 0.1503, 0.3409, 0.7778], ["O", 0.7399, 0.4357, 0.7944], ["O", 0.8596, 0.2867, 0.7205], ["O", 0.8096, 0.64, 0.9585], ["O", 0.3916, 0.0889, 0.892], ["O", 0.6158, 0.3117, 0.9044], ["O", 0.0701, 0.7039, 0.903], ["Hf", 0.6743, 0.2382, 0.8146], ["O", 0.0885, 0.9492, 0.896], ["Hf", 0.4931, 0.1429, 0.9345], ["O", 0.1378, 0.5059, 0.8236], ["Hf", 0.9495, 0.7826, 0.9239], ["N", 0.9978, 0.6568, 0.7224], ["O", 0.282, 0.1625, 0.8461], ["Hf", 0.0617, 0.12, 0.7625], ["N", 0.4875, 0.1748, 0.7893], ["O", 0.5178, 0.0059, 0.9589], ["O", 0.7113, 0.3443, 0.6719], ["O", 0.9379, 0.5906, 0.8408], ["Hf", 0.4469, 0.2883, 0.874], ["Hf", 0.3047, 0.3165, 0.6988], ["O", 0.4557, 0.4886, 0.6718], ["O", 0.3183, 0.1662, 0.6715], ["Nb", 0.6832, 0.1498, 0.6908], ["Nb", 0.819, 0.5183, 0.6991], ["O", 0.352, 0.1526, 0.9574], ["O", 0.64, 0.7233, 0.7244], ["N", 0.8184, 0.2238, 0.7851], ["N", 0.4658, 0.6648, 0.9061], ["O", 0.1881, 0.6359, 0.7689], ["O", 0.3335, 0.6871, 0.96], ["N", 0.9401, 0.9835, 0.6742], ["O", 0.507, 0.4926, 0.9588], ["N", 0.3103, 0.8725, 0.7995], ["Nb", 0.4748, 0.6556, 0.6959], ["Nb", 0.252, 0.5109, 0.7577], ["O", 0.8667, 0.0411, 0.7445], ["O", 0.7155, 0.6166, 0.8438], ["O", 0.3349, 0.8427, 0.9154], ["O", 0.8529, 0.3148, 0.8425], ["Nb", 0.5253, 0.282, 0.7532], ["Hf", 0.2296, 0.8863, 0.8815], ["N", 0.649, 0.3265, 0.9588], ["O", 0.9577, 0.9397, 0.9572], ["N", 0.4306, 0.6498, 0.7767]]}, "definitions": "The barrier for holes is the channel's valence edge less the insulator's, and that for electrons is the insulator's conduction edge less the channel's. By our own rule, the glass's valence edge passes over one filled level for every 20 anions, which in oxides usually puts it 0.2 to 0.7 eV under the highest, and with nitrogen can put it further. Its conduction edge passes over up to as many empty levels that are spread over fewer than ten atoms.", "run_times": ["r²SCAN and HSE06 on the channel's crystal (4 atoms): 11 s on 16 vCPUs (Intel Xeon).", "melt, quench and vibrations of the glass with PET-MAD, 6 runs (105 atoms): 1,153 to 2,369 s each on 4 vCPUs (AMD EPYC, Intel Xeon).", "r²SCAN relaxation of the glass in the DFT code, 6 runs (105 atoms): 283 to 1,343 s each on 16 vCPUs (AMD EPYC, Intel Xeon).", "levels of the glass in the DFT code, once with HSE06 and twice with dielectric-dependent PBE0, 6 runs (105 atoms): 607 to 931 s each on 16 vCPUs (Intel Xeon).", "melt and quench of the insulator on the channel with PET-MAD, 10 runs (281 atoms): 701 to 1,917 s each on 16 vCPUs (AMD EPYC, Intel Xeon).", "r²SCAN relaxation of the stack in the DFT code, 10 runs (371 atoms): 555 to 1,282 s each on 16 vCPUs (AMD EPYC, Intel Xeon)."]}